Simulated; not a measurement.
{"formula": "Mg4MnTe5", "space_group": "I-4", "property": "electronic permittivity and Born charges", "method": {"name": "HSE06 perturbation theory, with the ions held, on the structure from r²SCAN+rVV10, in its magnetic order", "program": "dft", "known_error": "In our tests of HSE06 on 15 magnetic insulators, beside four in which it gave no value or didn't finish, the electronic permittivity was typically 6% from the measured one, and no crystal's mean error was much over 10%, except in two compounds of Eu, whose values were 20 and 51% too high."}, "notes": ["The indices and the reflectance, at normal incidence, hold well below the gap and above the vibrations, and the polarisability is by Clausius and Mossotti's relation.", "Tensors have x along a and y in the plane of a and b, and a Born tensor is that of the atom at its site's listed position, with a row for each direction of the field. An element's sites are numbered in the structure's order.", "The structure's stability wasn't tested in HSE06.", "The values leave out spin–orbit coupling.", "The remaining notes are on the crystal's structure and ground state.", "Without a U, the gap in r²SCAN+rVV10 of a compound with moments on an open d shell can be several times too narrow.", "With spin–orbit coupling a gap in r²SCAN+rVV10 is usually too narrow, so it needn't be nearer the real one than the gap without.", "r²SCAN+rVV10 can choose the wrong magnetic order, or give one to a crystal that really has none."], "caution": "Some of these results are doubtful; see the notes after them.", "structure": {"cell": {"a": 10.139, "c": 6.414}, "sites": [["Mg", "8g", 0.1003, 0.299, 0.4995], ["Mn", "2a", 0, 0, 0], ["Te", "2c", 0, 0.5, 0.25], ["Te", "8g", 0.0981, 0.8026, 0.7545]], "relaxed_in": "r²SCAN+rVV10", "starting_structure": "a calculated one, made by putting other elements into a structure from the Materials Project or the Crystallography Open Database and relaxing it with the learned potential PET-OMat"}, "values": {"electronic_permittivity": 5.15, "refractive_index": 2.27, "principal_refractive_indices": [2.27, 2.27, 2.27], "birefringence": 0.0, "reflectance_below_the_gap": 0.151, "electronic_polarisability_Å3_per_formula_unit": 45.7, "electronic_permittivity_tensor": [[5.15, 0, 0], [0, 5.15, 0], [0, 0, 5.15]], "born_charges_e": [{"site": "Mg", "mean": 1.94, "tensor": [[1.9, 0.05, 0.05], [0.05, 1.97, 0], [-0.05, 0, 1.94]]}, {"site": "Mn", "mean": 1.8}, {"site": "Te1", "mean": -1.93, "tensor": [[-1.93, 0.02, 0], [-0.02, -1.93, 0], [0, 0, -1.92]]}, {"site": "Te2", "mean": -1.9, "tensor": [[-1.87, 0.06, 0.04], [0.07, -1.93, -0.07], [0.02, -0.08, -1.91]]}]}, "ground_state": {"method": "r²SCAN+rVV10", "program": "dft", "energy_above_hull_meV_per_atom": 11, "magnetic_order": "antiferromagnetic"}, "notes_on_the_results": {"notes": ["Those differ slightly, which adds to the error of any difference between the runs, and can by itself fail a check.", "The field's k-mesh was a little too coarse. So HSE06's response is corrected by half of the change that PBEsol+U shows from that mesh to a converged one, since HSE06's electronic permittivity changed by about that share in our tests. Uncorrected, the mean electronic permittivity is 5.01.", "The remaining notes are on the crystal's structure and ground state.", "The ground state's band edges weren't searched for again with spin–orbit coupling, so its gap with that may be too wide."]}, "run_times": {"this_property": ["HSE06 single point (20 atoms, 8 k-points, spin-polarised): 50 s on 16 vCPUs (AMD EPYC).", "HSE06 DFPT permittivity and Born charges with their ground state (20 atoms, 8 k-points, spin-polarised): 36 min on 32 vCPUs (AMD EPYC).", "PBEsol+U single point, 2 runs (20 atoms, spin-polarised): 18 s (16 k-points) and 30 s (72 k-points) on 4 vCPUs (AMD EPYC).", "PBEsol+U single point with band energies, 2 runs (20 atoms, 72 k-points, spin-polarised): 42 s (bands at 3 k-points) and 74 s (bands at 27 k-points) on 4 vCPUs.", "PBEsol+U DFPT permittivity and Born charges with their ground state (20 atoms, 8 k-points, spin-polarised): 13 min on 4 vCPUs (Intel Xeon 6975P-C).", "PBEsol+U DFPT permittivity and Born charges with their ground state (20 atoms, 24 k-points, further k-points of its own for the field's response, spin-polarised): 3.9 min on 4 vCPUs (AMD EPYC 9R45).", "Together these used 21 vCPU-hours."]}}